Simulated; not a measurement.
{"formula": "SrMg2O3", "space_group": "Immm", "property": "infrared spectrum", "method": {"name": "r²SCAN, from the harmonic vibrations at Γ and the Born charges", "program": "dft", "known_error": "In our tests of r²SCAN on 200 measured infrared and Raman lines of 41 crystals, half of the frequencies were within 1.6% and nine in ten within 7%, soft ones worst, but no intensity was compared with a measurement."}, "notes": ["By symmetry, the optical modes are 2Ag + 2B2g + 2B3g, seen in Raman spectra alone; and 3B1u + 3B2u + 3B3u, seen in infrared spectra alone.", "Only a few kinds of bond are examined in naming a mode's motion, so it may also stretch others.", "The lines are at their harmonic, transverse frequencies. Stability away from Γ wasn't calculated. Intensities are areas, averaged over directions and for a mole of the formula as it's written. A relative one has the largest as 100, and is null where symmetry forbids the line. Brackets give the direction of the field that is absorbed. Only the main shares of the kinetic energy are given.", "The remaining notes are on the crystal's structure and ground state.", "The gap in r²SCAN is typically 20 to 30% too narrow, by our tests."], "structure": {"cell": {"a": 3.354, "b": 4.139, "c": 10.55}, "sites": [["Sr", "2a", 0, 0, 0], ["Mg", "4i", 0, 0, 0.3104], ["O", "2c", 0.5, 0.5, 0], ["O", "4j", 0.5, 0, 0.2014]], "relaxed_in": "r²SCAN", "starting_structure": "a calculated one from the Open Quantum Materials Database"}, "values": {"infrared_active_lines": 9, "strongest_line_cm-1": 444, "its_intensity_km_per_mol": 806, "total_intensity_km_per_mol": 3402, "highest_polar_longitudinal_frequency_cm-1": 679, "lines": [{"frequency_cm-1": 113, "symmetry": "B3u (∥ a)", "relative_intensity": 17, "raman_active": false, "kinetic_energy": "Sr 52%, Mg 25%, O 24%"}, {"frequency_cm-1": 154, "symmetry": "B3u (∥ a)", "relative_intensity": 18, "raman_active": false, "kinetic_energy": "O 96%"}, {"frequency_cm-1": 159, "symmetry": "B2u (∥ b)", "relative_intensity": 23, "raman_active": false, "kinetic_energy": "Sr 52%, O 29%, Mg 19%"}, {"frequency_cm-1": 183, "symmetry": "B1u (∥ c)", "relative_intensity": 32, "raman_active": false, "kinetic_energy": "Sr 50%, O 36%"}, {"frequency_cm-1": 319, "symmetry": "B2u (∥ b)", "relative_intensity": 57, "raman_active": false, "kinetic_energy": "O 76%, Mg 24%"}, {"frequency_cm-1": 325, "symmetry": "B2g", "relative_intensity": null, "raman_active": true, "kinetic_energy": "Mg 84%, O 16%"}, {"frequency_cm-1": 376, "symmetry": "B3g", "relative_intensity": null, "raman_active": true, "kinetic_energy": "Mg 96%"}, {"frequency_cm-1": 395, "symmetry": "Ag", "relative_intensity": null, "raman_active": true, "kinetic_energy": "O 100%"}, {"frequency_cm-1": 427, "symmetry": "Ag", "relative_intensity": null, "raman_active": true, "kinetic_energy": "Mg 100%"}, {"frequency_cm-1": 439, "symmetry": "B2u (∥ b)", "relative_intensity": 73, "raman_active": false, "kinetic_energy": "O 69%, Mg 31%", "motion": "stretches Mg–O"}, {"frequency_cm-1": 444, "symmetry": "B3u (∥ a)", "relative_intensity": 100, "raman_active": false, "kinetic_energy": "O 55%, Mg 45%", "motion": "stretches Mg–O"}, {"frequency_cm-1": 475, "symmetry": "B1u (∥ c)", "relative_intensity": 72, "raman_active": false, "kinetic_energy": "Mg 50%, O 48%"}, {"frequency_cm-1": 485, "symmetry": "B2g", "relative_intensity": null, "raman_active": true, "kinetic_energy": "O 84%, Mg 16%", "motion": "stretches Mg–O"}, {"frequency_cm-1": 557, "symmetry": "B3g", "relative_intensity": null, "raman_active": true, "kinetic_energy": "O 96%", "motion": "stretches Mg–O"}, {"frequency_cm-1": 564, "symmetry": "B1u (∥ c)", "relative_intensity": 30, "raman_active": false, "kinetic_energy": "O 90%", "motion": "stretches Mg–O"}]}, "ground_state": {"method": "r²SCAN", "program": "dft", "energy_above_hull_meV_per_atom": 70, "magnetic_order": "none"}, "notes_on_the_results": {"notes": ["The Born charges, as means over directions and each element's atoms, are 2.52 for Sr, 1.85 for Mg and −2.07 for O.", "The remaining notes are on the crystal's structure and ground state.", "The crystal's relaxation began in space group Pmmn with 12 atoms in the primitive cell, and ended within 0.03 Å of the higher symmetry of space group Immm."]}, "run_times": {"this_property": ["r²SCAN DFPT Γ-point phonons, permittivity and Born charges with their ground state (6 atoms, 144 k-points, further k-points of its own for the field's response): 24 s on 4 vCPUs (AMD EPYC)."]}}